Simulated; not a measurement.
{"subject": "InSb with Si on 6.25% of the Sb sites (9.0×10²⁰ cm⁻³)", "series": ["Dopants on 6.25% of the Sb sites of InSb (9.0×10²⁰ cm⁻³)", "Si on Sb in InSb"], "host": {"name": "InSb", "space_group": "F-43m", "conventional_vectors_ang": {"a": [6.521, 0.0, 0.0], "b": [0.0, 6.521, 0.0], "c": [0.0, 0.0, 6.521]}, "about": "Its lattice was relaxed beforehand in our DFT code, with r²SCAN+rVV10.", "conduction_edge_at": "Γ", "valence_edge_at": "Γ"}, "cell": {"about": "One neutral dopant in a periodic cell with the undoped lattice, so the dopants form an ordered array, all of them substitutional, with no pairs, clusters or compensating defects. It doesn't show whether so much can be dissolved, or how much of it would be active in a real sample. In particular, one neutral dopant can't form a negative DX centre by taking another's electron.", "formula": "In16Sb15Si", "nearest_dopants_apart_ang": 11.3, "vectors_ang": [[-6.521, 6.521, 6.521], [6.521, -6.521, 6.521], [6.521, 6.521, -6.521]]}, "structure": {"method": "r²SCAN in VASP 6.6.1 (our patched build), on a k-mesh of 3×3×3, through Γ, with our own optimiser. PBEsol first relaxed 6 starts with no symmetry in a cell of 64 atoms: the dopant on its site, with its neighbours moved out or in, with a bond broken in either of two ways, and shaken. r²SCAN then relaxed the lowest few there, each with the symmetry that it nearly had, and the best once more with no symmetry and a bond stretched. The lowest, and up to three others that might be lower at this concentration, were then relaxed in this cell. A form with less symmetry is taken only if it's lower by about 0.03 eV. In r²SCAN, a dopant whose valence differs from the replaced atom's began with a moment, and unless one is given lost it, or was lower without it. A hybrid's own relaxation, which wasn't run, might trap a carrier that this leaves free.", "site": "Sb site, beside 4 In", "point_group": "-43m", "keeps_the_site's_symmetry": true, "dopant's_move_ang": 0.0, "bonds_ang": ["In 2.602", "In 2.602", "In 2.602", "In 2.602"], "the_replaced_atom's_bonds_ang": ["In 2.824", "In 2.824", "In 2.824", "In 2.824"], "atoms_near_the_dopant_ang": ["Si 0.000 0.000 0.000", "In -1.502 -1.502 -1.502", "In 1.502 1.502 -1.502", "In 1.502 -1.502 1.502", "In -1.502 1.502 1.502"]}, "lattice_strain": {"method": "r²SCAN in VASP 6.6.1 (our patched build): the doped cell's stress, less the undoped cell's and corrected for the plane waves' cutoff and the forces left on its atoms, over the host's stiffness. This is the strain that would free the cell, to first order, averaged over the dopant's orientations. It includes the free carriers' own effect. The bands below are at the undoped lattice, and the gap's further change is the undoped host's under this strain, in r²SCAN.", "known_error": "Against measured lattices, for 17 dopants in Si, Ge, diamond, GaAs, GaSb and two oxides, the median error in the strain over the dopants' density was 0.25 Å³, or 9%, with every sign right, which passed our check. In those oxides, Nb's in SrTiO₃ was 1% too large, and Sn's in In₂O₃ 37% too small. It has no layered host.", "mean_linear_strain_percent": -0.534, "linear_strain_over_the_dopants'_density_ang3": -5.92, "gap's_further_change_eV": 0.098}, "bands": {"method": "Each method is a self-consistent run in VASP 6.6.1 (our patched build) on the structure above, with a Gaussian smearing of 0.08 eV and no spin–orbit coupling. Our own script unfolds its orbitals by projecting them on the host's Bloch states. A doped cell's band edge is where most of the weight of the host's edge state has gone, so the dopant's own states may lie in the gap beyond it. Where the dopant splits degenerate states, an edge or valley is the mean of those that fold onto one k-point of the cell. Changes are from the same cell with no dopant, and an edge's own shift is against the mean potential at the cores of the host's atoms beyond the dopant's neighbours. A share on an atom is that of the weight within all the atoms' spheres. Carriers count as free where over half of their orbital (or 35%, if that gives a whole number of them) lies on the host's few states nearest the edge, or nearly all on its nearest dozen, and the edge itself holds some. Two filled orbitals that share one such state evenly count as one. The plane waves reach 330 eV, with the PAW files In_d_GW, Sb_GW and Si_GW. The undoped host's Fermi surface for that many carriers comes from fine k-meshes of its primitive cell, in the same method, at 0 K, and gives the rigid bands' values. The unfolded band's shift and slope at 4 pairs of k-points then give the values with the dopant, and those with the same carriers in a uniform background in its place. Those points lie away from the array's Bragg planes, on HSE06's surface for the nearest of 0.5, 1, 2 or 3 carriers in the cell. An ordered array also slows an orbital just by mixing in the host's states that it folds nearby, as a random alloy wouldn't. So the slope is divided by that which the same mixture of up to 14 of the nearest would have in the rigid bands. The Fermi level and the edges keep the array's repulsion between those states, except among nearly level ones, whose mean is taken. The optical mass is ne²/ε₀ωp², with ωp unscreened, so a measured plasma edge lies lower by about √ε∞. It has no enhancement by phonons. None of these functionals has the carriers' dynamical screening, which narrows a real doped crystal's gap, and only the hybrid has part of their exchange. The absorption edge is the lowest vertical transition that the carriers don't block, whether or not it's allowed, with no excitons or band tails. The band that holds no carriers is taken to shift as its edge does. The array folds host states near the valence edge onto each other, and the dopant's self-consistent potential mixes them. The scattering potential is the root-mean-square matrix element between those that first become nearly level, about 0.27 eV from the edge and 0.68 Å⁻¹ apart, times the cell's volume. Where a second band is nearly level at the same wavevector, the mean includes the element with it too, which may be zero by symmetry. In the Born approximation the rate of scattering between them goes as its square. It isn't a mobility, and says nothing of scattering between other states. It's left out where the dopant mixes them strongly with further levels.", "known_error": "The masses missed our check against measured plasma energies: for 10 pairs of host and dopant, HSE06's median error was 32%, and the meta-GGAs' 19 to 34%. In HSE06, Mo in In₂O₃ got no mass, and counts as a miss. P in Ge was within 1%, Sn in In₂O₃ about 10% too light, C in GaAs 45% too heavy, and Nb in SrTiO₃ 65% too light. Two labs' masses for Al in ZnO themselves differ by a factor of 1.8. The rise of the absorption edge, or of the Fermi level over the valence edge, missed our check: for 10 donors in oxides and GaN, HSE06's was always above the measured one, by a median of 0.24 eV, or 82%, and the meta-GGAs' by 0.23 to 0.29 eV. It had the right order in 39 of the 41 pairs of one lab's samples that differ by over 0.05 eV. The gap's narrowing by carriers missed our check: for Si in β-Ga₂O₃ and Zn in GaAs, HSE06 gave only about 12% of that inferred from measurements, and the meta-GGAs about 5%. In our tests on F in ZnO and Al in Si, a cutoff of 620 eV with finer grids moved the meta-GGAs' change of gap, Fermi level and mass by at most 1%. For Al in 54 atoms of Si, a finer k-mesh moved HSE06's by 3%, 1% and under 1%. The array's shape matters. For 147 dopants in two shapes of cell, scaled to one concentration, r²SCAN's change of gap differed by a median of 0.012 eV (28% of it), and for one in ten by over 0.04 eV, or more than its own size. Between two shapes of cell, for 120 donors and acceptors in r²SCAN, the dopant's effect on the Fermi level differed by a median of 0.006 eV (2% of its depth), and for one in ten by over 0.04 eV (9%). Its effect on the mass differed by under 4% of the mass for nine in ten. ", "HSE06, a screened hybrid": {"k_mesh": "2×2×2, shifted off Γ", "spin": "It was run without spin.", "outcome": "Each dopant gives 1 free hole to the host's valence band, or 9.0×10²⁰ cm⁻³.", "undoped_gap_eV": 0.315, "gap_change_eV": -0.027, "conduction_edge": {"shift_eV": 0.073, "weight_kept_percent": 100, "on_the_dopant_percent": 2.7}, "valence_edge": {"shift_eV": 0.101, "weight_kept_percent": 99, "on_the_dopant_percent": 2.9}, "free_holes": {"with_the_dopant": {"fermi_level_below_the_valence_edge_eV": 0.311, "fermi_level_below_the_conduction_edge_eV": 0.598, "absorption_edge's_rise_eV": 0.558, "optical_mass_in_electron_masses": 0.387, "unscreened_plasma_energy_eV": 1.79}, "undoped_in_a_uniform_background": {"gap_change_eV": -0.018, "fermi_level_below_the_valence_edge_eV": 0.316, "absorption_edge's_rise_eV": 0.572, "optical_mass_in_electron_masses": 0.388, "unscreened_plasma_energy_eV": 1.79}, "undoped_with_rigid_bands": {"fermi_level_below_the_valence_edge_eV": 0.313, "absorption_edge's_rise_eV": 0.587, "optical_mass_in_electron_masses": 0.388, "unscreened_plasma_energy_eV": 1.79, "states_at_the_fermi_level_per_eV_cm3": 4.7e+21}}, "band_at_the_fermi_surface": {"slope_over_the_undoped_band's": 1.0, "at_each_pair_of_k_points": [1.01, 1.0, 1.0, 1.0], "with_only_the_seven_nearest_put_down_to_the_array": 1.0, "with_the_array's_own_slowing": 1.0, "weight_kept_percent": 98, "on_the_dopant_percent": 3.3, "mostly_in_its_shell": "p", "on_the_replaced_atom_when_undoped_percent": 4.9}, "scattering_potential_for_holes_eV_ang3": 35.0}, "r²SCAN, a meta-GGA": {"k_mesh": "6×6×6, shifted off Γ", "spin": "It was run without spin.", "outcome": "Each dopant gives 1 free hole to the host's valence band, or 9.0×10²⁰ cm⁻³.", "gap_change_eV": 0.003, "conduction_edge": {"shift_eV": 0.082, "weight_kept_percent": 99, "on_the_dopant_percent": 2.5}, "valence_edge": {"shift_eV": 0.079, "weight_kept_percent": 99, "on_the_dopant_percent": 3.0}, "free_holes": {"with_the_dopant": {"fermi_level_below_the_valence_edge_eV": 0.3, "fermi_level_below_the_conduction_edge_eV": 0.409, "absorption_edge's_rise_eV": 0.581, "optical_mass_in_electron_masses": 0.396, "unscreened_plasma_energy_eV": 1.77}, "undoped_in_a_uniform_background": {"gap_change_eV": 0.008, "fermi_level_below_the_valence_edge_eV": 0.305, "absorption_edge's_rise_eV": 0.591, "optical_mass_in_electron_masses": 0.398, "unscreened_plasma_energy_eV": 1.77}, "undoped_with_rigid_bands": {"fermi_level_below_the_valence_edge_eV": 0.307, "absorption_edge's_rise_eV": 0.585, "optical_mass_in_electron_masses": 0.394, "unscreened_plasma_energy_eV": 1.78, "states_at_the_fermi_level_per_eV_cm3": 4.8e+21}, "rigid_bands'_change_with_spin_orbit_coupling": {"fermi_level's_depth_eV": 0.196, "optical_mass_percent": 29}}, "band_at_the_fermi_surface": {"slope_over_the_undoped_band's": 1.0, "at_each_pair_of_k_points": [1.0, 1.0, 0.99, 0.99], "with_only_the_seven_nearest_put_down_to_the_array": 0.99, "with_the_array's_own_slowing": 0.99, "weight_kept_percent": 97, "on_the_dopant_percent": 3.4, "mostly_in_its_shell": "p", "on_the_replaced_atom_when_undoped_percent": 4.9}, "scattering_potential_for_holes_eV_ang3": 35.0}, "TASK, a meta-GGA made for band gaps": {"k_mesh": "6×6×6, shifted off Γ", "spin": "It was run without spin.", "outcome": "Each dopant gives 1 free hole to the host's valence band, or 9.0×10²⁰ cm⁻³.", "gap_change_eV": 0.02, "conduction_edge": {"shift_eV": 0.105, "weight_kept_percent": 99, "on_the_dopant_percent": 2.8}, "valence_edge": {"shift_eV": 0.085, "weight_kept_percent": 99, "on_the_dopant_percent": 3.0}, "free_holes": {"with_the_dopant": {"fermi_level_below_the_valence_edge_eV": 0.318, "fermi_level_below_the_conduction_edge_eV": 0.74, "absorption_edge's_rise_eV": 0.612, "optical_mass_in_electron_masses": 0.383, "unscreened_plasma_energy_eV": 1.8}, "undoped_in_a_uniform_background": {"gap_change_eV": 0.007, "fermi_level_below_the_valence_edge_eV": 0.322, "absorption_edge's_rise_eV": 0.604, "optical_mass_in_electron_masses": 0.385, "unscreened_plasma_energy_eV": 1.8}, "undoped_with_rigid_bands": {"fermi_level_below_the_valence_edge_eV": 0.324, "absorption_edge's_rise_eV": 0.599, "optical_mass_in_electron_masses": 0.382, "unscreened_plasma_energy_eV": 1.8, "states_at_the_fermi_level_per_eV_cm3": 4.6e+21}}, "band_at_the_fermi_surface": {"slope_over_the_undoped_band's": 1.0, "at_each_pair_of_k_points": [1.0, 1.0, 1.0, 1.0], "with_only_the_seven_nearest_put_down_to_the_array": 1.0, "with_the_array's_own_slowing": 0.99, "weight_kept_percent": 97, "on_the_dopant_percent": 3.4, "mostly_in_its_shell": "p", "on_the_replaced_atom_when_undoped_percent": 4.9}, "scattering_potential_for_holes_eV_ang3": 37.0}, "LAK, a meta-GGA made for gaps and bonding": {"k_mesh": "6×6×6, shifted off Γ", "spin": "It was run without spin.", "outcome": "Each dopant gives 1 free hole to the host's valence band, or 9.0×10²⁰ cm⁻³.", "gap_change_eV": 0.0, "conduction_edge": {"shift_eV": 0.081, "weight_kept_percent": 99, "on_the_dopant_percent": 2.5}, "valence_edge": {"shift_eV": 0.081, "weight_kept_percent": 99, "on_the_dopant_percent": 3.0}, "free_holes": {"with_the_dopant": {"fermi_level_below_the_valence_edge_eV": 0.298, "fermi_level_below_the_conduction_edge_eV": 0.646, "absorption_edge's_rise_eV": 0.562, "optical_mass_in_electron_masses": 0.403, "unscreened_plasma_energy_eV": 1.76}, "undoped_in_a_uniform_background": {"gap_change_eV": -0.004, "fermi_level_below_the_valence_edge_eV": 0.303, "absorption_edge's_rise_eV": 0.563, "optical_mass_in_electron_masses": 0.402, "unscreened_plasma_energy_eV": 1.76}, "undoped_with_rigid_bands": {"fermi_level_below_the_valence_edge_eV": 0.305, "absorption_edge's_rise_eV": 0.568, "optical_mass_in_electron_masses": 0.4, "unscreened_plasma_energy_eV": 1.76, "states_at_the_fermi_level_per_eV_cm3": 4.9e+21}}, "band_at_the_fermi_surface": {"slope_over_the_undoped_band's": 0.99, "at_each_pair_of_k_points": [0.99, 0.99, 0.99, 0.99], "with_only_the_seven_nearest_put_down_to_the_array": 0.99, "with_the_array's_own_slowing": 0.99, "weight_kept_percent": 98, "on_the_dopant_percent": 3.4, "mostly_in_its_shell": "p", "on_the_replaced_atom_when_undoped_percent": 4.9}, "scattering_potential_for_holes_eV_ang3": 30.0}}, "run_times": ["PBEsol relaxation of a doped cell in VASP, 6 runs (64 atoms): 252 to 556 s each on 8 vCPUs (AMD EPYC, Intel Xeon).", "r²SCAN relaxation of a doped cell in VASP, 2 runs (64 atoms): 664 to 4,224 s each on 32 vCPUs (AMD EPYC).", "r²SCAN relaxation of a doped cell in VASP (32 atoms): 529 s on 8 vCPUs (AMD EPYC).", "r²SCAN bands of the doped cell in VASP (32 atoms): 601 s on 16 vCPUs (Intel Xeon).", "r²SCAN stress of the doped cell in VASP (32 atoms): 885 s on 16 vCPUs (Intel Xeon).", "r²SCAN stress of the undoped cell in VASP (32 atoms): 1,117 s on 16 vCPUs (AMD EPYC).", "r²SCAN bands of the undoped cell in VASP (32 atoms): 770 s on 16 vCPUs (AMD EPYC).", "r²SCAN bands of the undoped cell with carriers in a uniform background in VASP (32 atoms): 733 s on 16 vCPUs (Intel Xeon).", "TASK bands of the doped cell in VASP (32 atoms): 707 s on 16 vCPUs (AMD EPYC).", "TASK bands of the undoped cell in VASP (32 atoms): 873 s on 16 vCPUs (AMD EPYC).", "TASK bands of the undoped cell with carriers in a uniform background in VASP (32 atoms): 780 s on 16 vCPUs (Intel Xeon).", "LAK bands of the doped cell in VASP (32 atoms): 810 s on 16 vCPUs (Intel Xeon).", "LAK bands of the undoped cell in VASP (32 atoms): 659 s on 16 vCPUs (AMD EPYC).", "LAK bands of the undoped cell with carriers in a uniform background in VASP (32 atoms): 879 s on 16 vCPUs (AMD EPYC).", "HSE06 bands of the doped cell in VASP (32 atoms): 1,574 s on 32 vCPUs (AMD EPYC).", "HSE06 bands of the undoped cell in VASP (32 atoms): 1,951 s on 32 vCPUs (AMD EPYC).", "HSE06 bands of the undoped cell with carriers in a uniform background in VASP (32 atoms): 1,694 s on 32 vCPUs (AMD EPYC)."]}